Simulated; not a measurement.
{"formula": "Ti3PdN", "space_group": "I4/mcm", "property": "orbital make-up of the electronic states", "method": {"name": "r²SCAN, with Löwdin's projections of the states", "program": "our DFT code", "known_error": "In our tests on 61 crystals, our DFT code and VASP agreed within 0.05 eV on a centre and 1 point on a share nine times in ten, but another choice of orbitals often changes a share by 10 to 60% of itself, and typically moves a centre by 0.1 eV, or by 0.3 for an early metal's d and 0.7 for a metal's p."}, "notes": ["Our DFT code projects the states on free atoms' orbitals, made orthogonal by Löwdin's method, and our own script averages over energy, so counts and shares are approximate.", "A shell's centre is the mean energy of the middle 80% of its filled states, over all its element's atoms, and its marks are the means around their 10% and 90% points. Its count includes its share of the bonds, so a formally empty shell has one too.", "What a shell has below the lowest energy that is counted, as in the 2s bands of N, O and F, is left out, so its count can be short.", "Energies are from the Fermi level, and states are counted down to −12 eV. A shell may have gaps between its marks, so its centre is a mean and needn't be a level. Weight in a distant band can pull a mark far out, and the centre too.", "Densities of states are of both spins, and are converged to about 5%, except beside narrow peaks and in dips. Those at the Fermi level are averaged over about 0.1 eV, so beside a steep edge they take in its tail.", "The rest of the states lies in shells that aren't named, such as most elements' outer s, or in no orbital, as between the atoms. Most metals' empty p shells aren't projected on, so their neighbours' counts and shares take in part of that weight."], "values": {"filled_shells": {"Ti 3d": {"electrons_per_atom": 2.7, "centre_eV": -2.19, "lower_mark_eV": -5.6, "upper_mark_eV": -0.4}, "Pd 4d": {"electrons_per_atom": 9.1, "centre_eV": -3.82, "lower_mark_eV": -4.5, "upper_mark_eV": -2.8}, "N 2p": {"electrons_per_atom": 4.2, "centre_eV": -5.52, "lower_mark_eV": -6.7, "upper_mark_eV": -3.8}}, "states_at_the_fermi_level_per_eV_per_atom": 0.52, "mean_states_per_eV_per_atom_in_ranges_from_the_fermi_level": {"−1.5 to 0 eV": 0.74, "−0.3 to 0 eV": 0.56, "0 to 0.3 eV": 0.91, "0 to 1.5 eV": 1.0}, "shares_at_the_fermi_level_percent": {"Ti 3d": 82, "Pd 4d": 8, "N 2p": 1, "the rest": 8}, "states_at_the_fermi_level_per_eV_per_atom_of_its_element": {"Ti 3d": 0.71, "Pd 4d": 0.21, "N 2p": 0.03}}, "structure": {"cell": {"a": 5.75, "c": 8.265}, "sites": [["Ti", "4a", 0, 0, 0.25], ["Ti", "8h", 0.2106, 0.7106, 0], ["Pd", "4b", 0, 0.5, 0.25], ["N", "4c", 0, 0, 0]], "relaxed_in": "r²SCAN", "starting_structure": "a calculated one, made by putting other elements into a structure from the Materials Project or the Crystallography Open Database and relaxing it with the learned potential PET-OMat"}, "ground_state": {"method": "r²SCAN", "program": "our DFT code", "energy_above_hull_meV_per_atom": 0, "magnetic_order": "none"}, "notes_on_the_results": {"notes": ["Within 1.5 eV of the Fermi level the density of states, per eV and atom and averaged over about 0.1 eV, is highest (1.33) at −1.00 eV. It stays above half of that from −1.28 to −0.63 eV. Within 1.5 eV of the Fermi level it is lowest (0.43) at the lower end of that range."]}, "run_times": {"this_property": ["Our DFT code, r²SCAN single point with density of states (10 atoms, 9×9×9 k-mesh, 16×16×16 k-mesh for the density of states): 23 s on 16 vCPUs (AMD EPYC)."]}}